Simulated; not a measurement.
{"formula": "C18H20N8O2Pd", "space_group": "P-1", "property": "spin–orbit splittings at the band edges", "method": {"name": "r²SCAN with spin–orbit coupling", "program": "dft", "known_error": "In our tests on 11 semiconductors with no atom heavier than tellurium, r²SCAN's split-off energies were typically 5% under the measured ones (in Carrier and Wei, arXiv:cond-mat/0403409), while its gaps are usually too narrow, and its spin splittings have had only one test against measurement (Sakano et al., arXiv:1205.3005)."}, "notes": ["The bands, and so the gap, were made self-consistent with spin–orbit coupling, with no atom moved.", "The crystal has an inversion, which with time reversal keeps every level twofold, so no band's spins are split.", "Coordinates of k are in the reciprocal axes of the conventional cell.", "The remaining notes are on the crystal's structure and ground state.", "In a crystal of molecules, the gap in r²SCAN+rVV10 was typically 35 to 45% narrower than by G₀W₀ in our tests."], "structure": {"cell": {"a": 4.487, "b": 10.448, "c": 10.755, "alpha": 68.66, "beta": 79.2, "gamma": 89.11}, "sites": [["Pd", "1a", 0, 0, 0], ["C", "2i", 0.105, 0.1807, 0.8502], ["C", "2i", 0.1507, 0.8567, 0.594], ["C", "2i", 0.1649, 0.6463, 0.5396], ["C", "2i", 0.24, 0.0534, 0.1127], ["C", "2i", 0.2633, 0.7987, 0.4846], ["C", "2i", 0.3002, 0.6443, 0.7504], ["C", "2i", 0.3228, 0.6129, 0.9879], ["C", "2i", 0.4036, 0.5692, 0.8784], ["C", "2i", 0.4195, 0.5444, 0.1088], ["O", "2i", 0.4152, 0.1819, 0.5459], ["N", "2i", 0.1676, 0.2852, 0.7591], ["N", "2i", 0.2476, 0.5776, 0.6722], ["N", "2i", 0.2623, 0.7769, 0.7167], ["N", "2i", 0.3851, 0.0815, 0.1789], ["H", "2i", 0.0807, 0.3656, 0.4521], ["H", "2i", 0.0973, 0.1475, 0.3837], ["H", "2i", 0.1665, 0.8526, 0.3947], ["H", "2i", 0.1798, 0.6989, 0.9797], ["H", "2i", 0.2358, 0.963, 0.5632], ["H", "2i", 0.2388, 0.4719, 0.7098], ["H", "2i", 0.2784, 0.5977, 0.4705], ["H", "2i", 0.3632, 0.8296, 0.7644], ["H", "2i", 0.3398, 0.2053, 0.6254], ["H", "2i", 0.3525, 0.5791, 0.1928]], "relaxed_in": "r²SCAN+rVV10", "starting_structure": "a measured one from the Crystallography Open Database"}, "values": {"r²SCAN_gap_without_the_coupling_eV": 2.74, "r²SCAN_gap_with_the_coupling_eV": 2.71, "valence_top_at": "zone-boundary point k = (0.5, 0, 0)", "conduction_bottom_at": "Γ", "valence_spin_splitting_meV": 0, "valence_spin_splitting_coefficient_α_eV_Å": 0, "conduction_spin_splitting_meV": 0, "conduction_spin_splitting_coefficient_α_eV_Å": 0}, "ground_state": {"method": "r²SCAN+rVV10", "program": "dft", "energy_above_hull_meV_per_atom": 208, "magnetic_order": "none"}, "notes_on_the_results": {"notes": ["Without the coupling, neither edge is a threefold level that lies clear of the other bands, so no split-off energy is given."]}, "run_times": {"this_property": ["r²SCAN single point, 2 runs (49 atoms): 6 s (20 k-points) and 14 s (84 k-points) on 16 vCPUs (AMD EPYC).", "r²SCAN single point with band energies, 2 runs (49 atoms, 20 k-points): 11 s (bands at 31 k-points) and 12 s (bands at 69 k-points) on 16 vCPUs (AMD EPYC).", "r²SCAN+SOC single point with band energies (49 atoms, 20 k-points, with a search for the band edges over many further k-points): 21 s on 16 vCPUs (AMD EPYC).", "Together these used 17 vCPU-minutes."]}}